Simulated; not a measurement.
{"formula": "CsNaBe2F6", "space_group": "C2/c", "property": "Bader charges", "method": {"name": "r²SCAN, with Bader's analysis of the density", "program": "our DFT code", "known_error": "In our tests on over 100 crystals, our DFT code's and VASP's mean charges of an element differed by 0.01 e in the median, and by about 0.3 e at most, in perchlorates, where our DFT code's match a calculation with all the electrons."}, "notes": ["A Bader charge is not an oxidation state: in a salt it's usually smaller, and in an alloy it also counts how the atoms share the space.", "Our own script averages the atoms' charges, and gives any maximum of the density on a bond between two like atoms of a non-metal or metalloid to those atoms.", "The remaining notes are on the crystal's structure and ground state.", "The gap of a halide in r²SCAN is typically 25 to 35% too narrow, by our tests."], "values": {"mean_charges_e": {"Cs": 0.93, "Na": 0.92, "Be": 1.79, "F": -0.9}, "mean_basin_volumes_Å3": {"Cs": 32.0, "Na": 8.9, "Be": 1.3, "F": 16.0}}, "structure": {"cell": {"a": 10.218, "b": 10.611, "c": 5.25, "beta": 99.01}, "sites": [["Cs", "4e", 0, 0.1934, 0.25], ["Na", "4e", 0, 0.6, 0.25], ["Be", "8f", 0.2252, 0.0764, 0.8121], ["F", "8f", 0.1245, 0.4323, 0.1387], ["F", "8f", 0.1593, 0.2039, 0.7759], ["F", "8f", 0.1747, 0.004, 0.0502]], "relaxed_in": "r²SCAN", "starting_structure": "a calculated one from the Alexandria database"}, "ground_state": {"method": "r²SCAN", "program": "our DFT code", "energy_above_hull_meV_per_atom": 35, "magnetic_order": "none"}, "run_times": {"this_property": ["Our DFT code, r²SCAN single point with Bader charges (20 atoms, 144 k-points): 5 s on 16 vCPUs (AMD EPYC)."]}}